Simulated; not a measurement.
{"material": "AlN with Mg on 16.7% of the cation sites and V on 8.33% of the cation sites, stress-free", "series": ["AlN with 8 Mg on cation sites and 4 X on cation sites, in a cell of 48 formula units, stress-free: the element X changes", "AlN with 2n Mg on cation sites and n V on cation sites, in a cell of 48 formula units, stress-free: the number n changes", "AlN with 8 X on cation sites and 4 V on cation sites, in a cell of 48 formula units, stress-free: the element X changes"], "method": "Plane-wave PAW DFT in our DFT code, with static nuclei, in a neutral periodic cell of 48 formula units, Al36Mg8V4N48. Structures were searched with the learned potential PET-MAD, which also proposed the steps, and relaxed on r²SCAN+rVV10's forces at the k-point (¼, ¼, ¼). Values in r²SCAN, PBEsol and LDA are each relaxed again in that functional, on its own lattice, and HSE06's are single points on the r²SCAN+rVV10 structures. Energies, gaps and charges are taken on four k-points that include Γ, after a search for lower electronic states, which also tries spin in the main method, and in the others if the gap is narrow. A gap is between the last filled and the first empty level there, a defect's included. The smooth cutoff is centred at 570 eV, or 510 eV in HSE06. The cell's size and c/a are free, and it keeps its hexagonal shape. The cations are in one fixed quasi-random arrangement. Coordinations are Hoppe's effective ones, with their weighted bond lengths. The dopants' and vacancies' sites aren't searched again in the reversed state, so it can differ in energy. Uniform reversal is a climbing elastic band on which the columns of atoms along c are held in step. The atoms are otherwise free. A barrier is its top over the starting state. That top wasn't tested for a second unstable direction, so a lower way may lie beside it. The polarisation is half the charge that a reversal moves along c, by Berry phases. Those phases, and the images' and the reversed state's energies, are at (¼, ¼, ¼). The steepest slope is the field along c at which the band's own path would run downhill throughout. Nothing is relaxed in a field, so it only estimates the intrinsic coercive field. Real films switch by nuclei and moving walls, at lower fields. The free path holds no atoms, and its barrier depends on the cell's size. It was searched with PET-MAD, on which its way between the saddles rests. The other methods have only the saddle that is highest in the main one.", "known_errors": ["The checks against measurements give mean differences, for r²SCAN+rVV10 unless another method is named. Our marks were set beforehand. A value's is in brackets, and changes between compositions or stresses have to be within 50% of their size, with 80% going the right way.", "The polarisation, against the remanent one of AlScN, AlBN, AlYN, AlGdN, GaScN and ZnMgO films: 7% off on 15 values (mark 10%); the changes are 37% off; 6 of 6 go the right way. This met our marks.", "The steepest slope of a uniform reversal's energy against its polarisation, in stress-free cells, against alloy films' coercive fields: 4.0 times as large on 9 values (mark 50%). This missed our marks. In clamped AlScN it's 6 times. Films switch by nuclei and moving walls.", "That slope's relative changes, against those of coercive fields: the changes are 39% off; 12 of 14 go the right way. This met our marks.", "Barriers have no measured values. Other dopants weren't checked, nor the effects of vacancies.", "VASP's r²SCAN+rVV10 differs by 1% on 6 barriers (of 228 meV per formula unit on average).", "In undoped crystals, on 24 barriers (of 409 meV per formula unit on average), the differences from the RPA are 3% for r²SCAN+rVV10, 4% for r²SCAN, 8% for PBEsol, 4% for LDA and 2% for HSE06.", "The free path is searched twice, the second time harder, and the lower sound one is kept. ", "Our DFT code warns that the Berry phases' mesh is coarse, but 2×2×4 k-points changed 7 polarisations by 0.2% at most.", "Another quasi-random arrangement of the dopants changed 12 uniform barriers by 4% on average, and 19 meV per formula unit at most."], "starting_state": {"r²SCAN+rVV10": {"a_A": 3.154, "c_A": 5.005, "c_over_a": 1.587, "mean_u": 0.3833, "least_and_most_buckling_of_a_column_A": [0.4, 0.71], "volume_per_cation_site_A3": 21.56, "by_element": {"Al": {"coordination": 3.9, "bond_A": 1.889, "bader_charge_e": 2.5}, "Mg": {"coordination": 3.9, "bond_A": 2.036, "bader_charge_e": 1.7}, "V": {"coordination": 3.9, "bond_A": 1.818, "bader_charge_e": 2.0}, "N": {"coordination": 3.8, "bond_A": 1.898, "bader_charge_e": -2.32}}}, "gap_eV": {"r²SCAN+rVV10": 1.03, "HSE06": 1.98}}, "uniform_reversal": {"by the layered hexagonal structure": {"motion": "Each buckled layer flattens, and buckles the other way.", "barrier_meV_per_formula_unit": {"r²SCAN+rVV10": 146.9, "r²SCAN": 156.4, "PBEsol": 119.6, "LDA": 113.3, "HSE06": 155.8}, "polarisation_uC_per_cm2": {"r²SCAN+rVV10": 131.2, "r²SCAN": 131.1, "PBEsol": 130.0, "LDA": 132.0}, "steepest_slope_as_a_field_there_and_back_MV_per_cm": {"r²SCAN+rVV10": [22.9, 21.9], "r²SCAN": [24.1, 23.1], "PBEsol": [19.3, 18.4], "LDA": [19.1, 18.1]}, "reversed_state's_energy_meV_per_formula_unit": {"r²SCAN+rVV10": 6.9, "r²SCAN": 6.9, "PBEsol": 6.6, "LDA": 6.6}, "r²SCAN+rVV10": {"anions'_mean_travel_against_the_cations_A": 1.168, "effective_charge_of_an_anion_over_that_travel_e": -3.02, "images": {"charge_switched_uC_per_cm2": [0.0, 7.8, 18.7, 34.6, 56.7, 86.1, 136.0, 175.3, 205.1, 227.7, 243.7, 254.7, 262.5], "energy_meV_per_formula_unit": [0.0, 13.2, 46.4, 91.3, 131.0, 146.6, 136.4, 145.4, 131.1, 94.2, 51.9, 19.8, 6.9], "largest_force_left_eV_per_A": 0.06}}, "top": {"r²SCAN+rVV10": {"a_A": 3.305, "c_A": 4.299, "c_over_a": 1.301, "mean_u": 0.4638, "least_and_most_buckling_of_a_column_A": [0.11, 0.19], "volume_per_cation_site_A3": 20.33, "by_element": {"Al": {"coordination": 4.2, "bond_A": 1.926, "bader_charge_e": 2.52}, "Mg": {"coordination": 4.6, "bond_A": 2.054, "bader_charge_e": 1.71}, "V": {"coordination": 4.0, "bond_A": 1.863, "bader_charge_e": 2.0}, "N": {"coordination": 4.2, "bond_A": 1.935, "bader_charge_e": -2.34}}}, "gap_eV": {"r²SCAN+rVV10": 0.32, "HSE06": 1.09}}}}, "lowest_free_path_found": {"search": "PET-MAD relaxed 10 paths, towards 1 reversed state. The one that was kept, by its r²SCAN+rVV10 top, began as the route by the layered hexagonal structure, taken by single columns. It has 20 high summits in PET-MAD, of which r²SCAN+rVV10 refined 1.", "barrier_meV_per_formula_unit": {"r²SCAN+rVV10": 82.2, "r²SCAN": 79.6, "PBEsol": 79.1, "LDA": 81.6, "HSE06": 80.4}, "r²SCAN+rVV10": {"barrier_eV_per_cell": 3.95, "barrier_over_the_lowest_uniform_one": 0.56, "columns_at_the_top": {"under a fifth of the way": 6, "on their way": 2, "over four fifths of the way": 16}}, "top": {"r²SCAN+rVV10": {"a_A": 3.17, "c_A": 5.026, "c_over_a": 1.585, "mean_u": 0.5449, "least_and_most_buckling_of_a_column_A": [-0.72, 0.71], "volume_per_cation_site_A3": 21.88, "by_element": {"Al": {"coordination": 3.9, "bond_A": 1.886, "bader_charge_e": 2.5}, "Mg": {"coordination": 3.8, "bond_A": 2.029, "bader_charge_e": 1.7}, "V": {"coordination": 3.9, "bond_A": 1.819, "bader_charge_e": 2.0}, "N": {"coordination": 3.8, "bond_A": 1.894, "bader_charge_e": -2.32}}}, "gap_eV": {"r²SCAN+rVV10": 1.06, "HSE06": 1.88}}}, "changes": {"from": "AlN, stress-free", "the barrier to uniform reversal by the layered hexagonal structure, in meV per formula unit": {"r²SCAN+rVV10": -79.3, "r²SCAN": -78.4, "PBEsol": -74.9, "LDA": -80.8, "HSE06": -67.8, "methods_agree_on_the_sign": "yes"}, "the barrier on the lowest free path found, in meV per formula unit": {"r²SCAN+rVV10": -12.8, "r²SCAN": -11.8, "PBEsol": -13.4, "LDA": -14.4, "HSE06": -11.6, "methods_agree_on_the_sign": "yes"}, "the polarisation that reverses by the layered hexagonal structure, in μC/cm²": {"r²SCAN+rVV10": -3.8, "r²SCAN": -3.6, "PBEsol": -3.8, "LDA": -4.0, "methods_agree_on_the_sign": "yes"}}, "r²SCAN+rVV10_structure_at_the_top_by_the_layered_hexagonal_structure": {"cell_A": [[9.914, 0.0, 0.0], [0.0, 11.448, 0.0], [0.0, 0.0, 8.599]], "fractional_positions": {"Al": "0.9999 0.0037 0.9835; 0.1607 0.2533 0.9753; 0.0004 0.1657 0.2348; 0.1619 0.4136 0.2431; 0.9979 0.9971 0.4757; 0.1627 0.2493 0.4825; 0.9946 0.1656 0.7250; 0.1582 0.4179 0.7188; 0.9995 0.4964 0.9852; 0.0019 0.6613 0.2222; 0.1687 0.9235 0.2234; 0.9944 0.5003 0.4754; 0.1612 0.7526 0.4825; 0.9961 0.6619 0.7392; 0.1636 0.9231 0.7393; 0.3319 0.1699 0.2334; 0.5015 0.4142 0.2292; 0.5035 0.2482 0.4727; 0.3313 0.4980 0.9829; 0.5022 0.7501 0.9754; 0.4999 0.9234 0.2330; 0.5030 0.7518 0.4814; 0.5045 0.9201 0.7291; 0.8346 0.2493 0.9898; 0.6665 0.1628 0.2231; 0.6714 0.9984 0.4772; 0.8303 0.2493 0.4706; 0.6739 0.1626 0.7378; 0.8366 0.4135 0.7305; 0.6686 0.5016 0.9622; 0.8350 0.7497 0.9761; 0.8329 0.9201 0.2218; 0.6705 0.4977 0.4975; 0.8372 0.7527 0.4820; 0.6719 0.6679 0.7340; 0.8356 0.9176 0.7399", "Mg": "0.1636 0.7519 0.9733; 0.3351 0.0018 0.9812; 0.5025 0.2522 0.9835; 0.3321 0.0011 0.4736; 0.5005 0.4144 0.7327; 0.3356 0.4972 0.4745; 0.6675 0.9979 0.9802; 0.8341 0.4149 0.2282", "V": "0.3353 0.1661 0.7286; 0.3296 0.6674 0.2323; 0.3322 0.6650 0.7332; 0.6683 0.6646 0.2271", "N": "0.0008 0.0017 0.2138; 0.1655 0.2515 0.2092; 0.0007 0.1644 0.4650; 0.1559 0.4131 0.4695; 0.9975 0.9997 0.7087; 0.1641 0.2508 0.7124; 0.9986 0.1688 0.9576; 0.1673 0.4191 0.9531; 0.0106 0.5019 0.2129; 0.1748 0.7459 0.2147; 0.9999 0.6677 0.4555; 0.1558 0.9099 0.4580; 0.9973 0.5019 0.7093; 0.1691 0.7461 0.7120; 0.9903 0.6598 0.9667; 0.1575 0.9222 0.9632; 0.3353 0.0048 0.2173; 0.4979 0.2490 0.2206; 0.3297 0.1805 0.4711; 0.5146 0.4153 0.4529; 0.3340 0.0050 0.7121; 0.4984 0.2349 0.7041; 0.3222 0.1766 0.9468; 0.4994 0.4300 0.9748; 0.3269 0.5062 0.2145; 0.4969 0.7473 0.2133; 0.3335 0.6781 0.4591; 0.5102 0.9095 0.4668; 0.3214 0.5136 0.7147; 0.4989 0.7417 0.7101; 0.3423 0.6624 0.9624; 0.4996 0.9045 0.9538; 0.6656 0.9970 0.2203; 0.8347 0.2397 0.2190; 0.6667 0.1637 0.4601; 0.8305 0.4188 0.4670; 0.6729 0.9970 0.7049; 0.8335 0.2505 0.7032; 0.6771 0.1710 0.9619; 0.8338 0.4156 0.9595; 0.6606 0.5154 0.2044; 0.8306 0.7426 0.2128; 0.6672 0.6664 0.4572; 0.8357 0.9126 0.4527; 0.6769 0.5074 0.7200; 0.8346 0.7505 0.7115; 0.6673 0.6706 0.9651; 0.8452 0.9095 0.9700"}}, "run_times": ["one route's r²SCAN+rVV10 relaxations and elastic bands in our DFT code, with starts and steps from PET-MAD (96 atoms): 912 s on 8 vCPUs (Intel Xeon).", "a search for paths with PET-MAD, and its r²SCAN+rVV10 saddles in our DFT code, 2 runs (96 atoms): 2,689 to 4,968 s each on 16 vCPUs (AMD EPYC, Intel Xeon).", "r²SCAN+rVV10 single points in our DFT code, with a search for lower electronic states and Bader charges (96 atoms): 1,552 s on 8 vCPUs (Intel Xeon).", "the phases, bands and saddle relaxed again in r²SCAN, in our DFT code, with steps from PET-MAD (96 atoms): 413 s on 8 vCPUs (AMD EPYC).", "r²SCAN single points in our DFT code, with a search for lower electronic states (96 atoms): 1,286 s on 8 vCPUs (Intel Xeon).", "the phases, bands and saddle relaxed again in PBEsol, in our DFT code, with steps from PET-MAD (96 atoms): 840 s on 8 vCPUs (AMD EPYC).", "PBEsol single points in our DFT code, with a search for lower electronic states (96 atoms): 725 s on 8 vCPUs (AMD EPYC).", "the phases, bands and saddle relaxed again in LDA, in our DFT code, with steps from PET-MAD (96 atoms): 500 s on 8 vCPUs (Intel Xeon).", "LDA single points in our DFT code, with a search for lower electronic states (96 atoms): 590 s on 8 vCPUs (Intel Xeon).", "HSE06 single points in our DFT code, with a search for lower electronic states (96 atoms): 128 s on one H100.", "r²SCAN+rVV10 single points in our DFT code, with a search for lower electronic states and Berry phases (96 atoms): 1,065 s on 8 vCPUs (Intel Xeon).", "r²SCAN single points in our DFT code, with a search for lower electronic states and Berry phases (96 atoms): 631 s on 8 vCPUs (AMD EPYC).", "PBEsol single points in our DFT code, with a search for lower electronic states and Berry phases (96 atoms): 524 s on 8 vCPUs (Intel Xeon).", "LDA single points in our DFT code, with a search for lower electronic states and Berry phases (96 atoms): 372 s on 8 vCPUs (Intel Xeon)."]}